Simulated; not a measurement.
{"formula": "Li3PbF7", "space_group": "Cm", "property": "spin–orbit splittings at the band edges", "method": {"name": "r²SCAN with spin–orbit coupling", "program": "dft", "known_error": "In our tests on 11 semiconductors with no atom heavier than tellurium, r²SCAN's split-off energies were typically 5% under the measured ones (in Carrier and Wei, arXiv:cond-mat/0403409), while its gaps are usually too narrow, and its spin splittings have had only one test against measurement (Sakano et al., arXiv:1205.3005)."}, "notes": ["The bands, and so the gap, were made self-consistent with spin–orbit coupling, with no atom moved.", "Coordinates of k are in the reciprocal axes of the conventional cell.", "The remaining notes are on the crystal's structure and ground state.", "The gap of a halide in r²SCAN is typically 25 to 35% too narrow, by our tests."], "values": {"r²SCAN_gap_without_the_coupling_eV": 3.47, "r²SCAN_gap_with_the_coupling_eV": 3.5, "valence_top_at": "zone-boundary point k = (0, 0, 0.5)", "conduction_bottom_at": "Γ", "valence_spin_splitting_meV": 0, "valence_spin_splitting_coefficient_α_eV_Å": "under 0.05", "conduction_spin_splitting_meV": 0, "conduction_spin_splitting_coefficient_α_eV_Å": "under 0.05"}, "structure": {"cell": {"a": 6.438, "b": 7.868, "c": 5.599, "beta": 117.85}, "sites": [["Li", "2a", 0, 0, 0], ["Li", "4b", 0.0919, 0.248, 0.679], ["Pb", "2a", 0.5196, 0, 0.1324], ["F", "2a", 0.164, 0, 0.7887], ["F", "2a", 0.303, 0, 0.3125], ["F", "2a", 0.6743, 0, 0.8752], ["F", "4b", 0.2358, 0.3318, 0.4449], ["F", "4b", 0.4513, 0.2486, 0.9498]], "relaxed_in": "r²SCAN", "starting_structure": "a calculated one from the Alexandria database"}, "ground_state": {"method": "r²SCAN", "program": "dft", "energy_above_hull_meV_per_atom": 71, "magnetic_order": "none"}, "notes_on_the_results": {"notes": ["Without the coupling, neither edge is a threefold level that lies clear of the other bands, so no split-off energy is given.", "Spins at the valence edge: the band's two branches lie within 1 meV of each other. Near the zone-boundary point k = (0, 0, 0.5) they have no splitting that is linear in k, or one with a coefficient under 0.05 eV Å. The fit gives about 0.009, which is too small to be resolved here.", "Spins at the conduction edge: the band's two branches lie within 1 meV of each other. Near Γ they have no splitting that is linear in k, or one with a coefficient under 0.05 eV Å. The fit gives about 0.012, which is too small to be resolved here."]}, "run_times": {"this_property": ["r²SCAN+SOC single point with band energies (11 atoms, 80 k-points, with a search for the band edges over many further k-points): 19 s on 16 vCPUs (Intel Xeon)."]}}